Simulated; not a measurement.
{"formula": "Sc4CoNi2Pt", "space_group": "R-3m", "property": "altermagnetism and spin splitting", "method": {"name": "r²SCAN", "program": "dft", "known_error": "Its classing of a given order agreed with a second analysis for all 137 antiferromagnets in our tests, so it is as sure as the calculated order and structure."}, "notes": ["The values leave out spin–orbit coupling.", "The remaining notes are on the crystal's structure and ground state.", "r²SCAN puts the magnetic metals Cr, Fe and Co too low in energy beside many of their compounds, so one that has been made can seem unstable, most of all where that element is among its competing phases.", "r²SCAN can give a metal moments that are too large, or that the real one lacks, and can choose the wrong order."], "structure": {"cell": {"a": 4.509, "c": 22.136}, "sites": [["Sc", "6c", 0, 0, 0.1225], ["Sc", "6c", 0, 0, 0.3727], ["Co", "3a", 0, 0, 0], ["Ni", "6c", 0, 0, 0.2508], ["Pt", "3b", 0, 0, 0.5]], "relaxed_in": "r²SCAN", "starting_structure": "a calculated one from the Alexandria database"}, "values": {"is_altermagnet": false, "largest_spin_moment_within_a_sphere_μB": 1.42}, "ground_state": {"method": "r²SCAN", "program": "dft", "energy_above_hull_meV_per_atom": 10, "magnetic_order": "antiferromagnetic"}, "notes_on_the_results": {"notes": ["In the calculated order, spins are parallel out to 4.51 Å, and opposed in half of the Co–Co pairs at 7.82 Å and in half at 9.02 Å. The real crystal's pattern can be another.", "It isn't an altermagnet, since a translation takes one spin's atoms to the other's, which makes the two spins' bands the same at every k-point. None of the orders that were searched is one."]}}